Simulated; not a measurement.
{"formula": "Cs2SeF6", "space_group": "P-3m1", "property": "electric field gradients and quadrupole couplings", "method": {"name": "r²SCAN", "program": "dft", "known_error": "In our tests on 74 crystals, 83 quadrupole couplings of various elements lay typically 10% from the measured ones, and within 25% four times in five, though small ones can be far off."}, "notes": ["The gradients are for atoms at rest. Vzz is the tensor's principal value of largest size. A coupling is the size of eQVzz/h, for the isotope's tabulated quadrupole moment Q (Stone, IAEA, INDC(NDS)-0833, 2021).", "The remaining notes are on the crystal's structure and ground state.", "The gap of a halide in r²SCAN is typically 25 to 35% too narrow, by our tests."], "values": {"sites": {"Cs": {"Vzz_1e21_V_per_m2": 1.72, "asymmetry": 0.0, "Vzz_axis": "along c", "isotope": "133Cs", "quadrupole_coupling_size_MHz": 0.142, "highest_NQR_line_MHz": 0.03}, "Se": {"Vzz_1e21_V_per_m2": 0.28, "asymmetry": 0.0}, "F": {"Vzz_1e21_V_per_m2": 13.1, "asymmetry": 0.05}}}, "structure": {"cell": {"a": 6.271, "c": 5.029}, "sites": [["Cs", "2d", "1/3", "2/3", 0.298], ["Se", "1a", 0, 0, 0], ["F", "6i", 0.1497, 0.8503, 0.7854]], "relaxed_in": "r²SCAN", "starting_structure": "a calculated one from the Open Quantum Materials Database"}, "ground_state": {"method": "r²SCAN", "program": "dft", "energy_above_hull_meV_per_atom": 0, "magnetic_order": "none"}, "run_times": {"this_property": ["r²SCAN single point with electric field gradients (9 atoms, 252 k-points): 9 s on 4 vCPUs (Intel Xeon)."]}}